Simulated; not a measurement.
{"material": "amorphous SiO₂/largely crystalline HfO₂ with an oxide layer of 75% Ta and 25% Ce", "family": "dipole layers between amorphous silica and largely crystalline hafnia", "design": {"dopant": "Ce", "codopant": "Ta", "share": 75}, "added_cations_1e14_per_cm2": {"Ce": 1.81, "Ta": 5.44}, "method": "Learned potentials made this structure. NEP89 quenched the two films, and PET-MAD relaxed them, and then, with every mass set to 25 u, melted the middle of the stack at 5000 K, held it at 3200 K for 4.5 ps, cooled it to 1400 K in 9 ps and then to 100 K, and relaxed it. r²SCAN at 500 eV (PAW, Γ point, dipole correction) then relaxed it for up to 12 steps, towards 0.12 eV/Å. Atoms tagged 0 stayed where the potentials put them, and those tagged 2 moved as one body. The undoped stacks' and crystalline oxides' values were calculated beforehand in the DFT code, with the same PAW files. A threshold shift is the vacuum step of a blank, which is the same stack with a layer of HfO₂, less this stack's.", "check_against_measurements": "This method missed its check: for six elements, differences between mean shifts were 0.32 V off, where 0.25 was allowed and predicting no change gives 0.44. That supports a large change's direction, and not its size. The other quantities are unchecked. No measured shift was compared for Ce.", "limits": "There is no silicon channel, gate metal or fixed charge, and the layer was put at the interface by hand. The potentials have no explicit long-range electrostatics. PET-MAD's energies favour large dipoles more than r²SCAN's do, so it probably exaggerates differences between layers. The slab's free faces can set its gap. The melt's height is fixed by an assumed volume for each oxide, which the added thickness mostly repeats.", "note": "This is one small glass. Its step scatters from glass to glass by 0.6 to 1.2 V, depending on the layer, so only the mean of many is a prediction. A state's shares are as the DFT code divides it among the atoms, and another division would give other shares.", "zero_of_the_shifts": "The blank only adds HfO₂ to HfO₂, which should shift nothing, yet its vacuum step lies 0.26 ± 0.05 V from that of the stack with no layer, for an unknown cause. So the zero of these shifts is unsure by about that much, and those from the blank were mostly more negative than the measured ones.", "threshold_shift_of_all_cells_V": {"mean": -0.377, "standard_error": 0.063, "cells": 125, "mean_from_the_stack_with_no_layer": -0.113}, "r2SCAN": {"vacuum_step_hafnia_less_silica_eV": -0.556, "slab_gap_eV": 1.288, "highest_filled_state_shares": {"Si": 0.0, "O": 0.95, "Hf": 0.05, "Ta": 0.0, "Ce": 0.0}, "lowest_empty_state_shares": {"Si": 0.0, "O": 0.03, "Hf": 0.0, "Ta": 0.0, "Ce": 0.96}, "threshold_shift_V": -0.684, "largest_force_left_eV_per_angstrom": 0.183, "dopants": {"Ce": {"effective_coordination_number": 5.25, "oxygen_bond_angstrom": 2.219, "share_of_its_oxygens_on_Si": 0.58, "share_of_its_oxygens_on_Hf": 0.17}, "Ta": {"effective_coordination_number": 5.12, "oxygen_bond_angstrom": 1.943, "share_of_its_oxygens_on_Si": 0.27, "share_of_its_oxygens_on_Hf": 0.6}}, "Si_O_Si_bridges": 41, "oxygens_on_one_Si": 14, "O_O_bonds": 0}, "structure_from_the_learned_potentials": {"cell_angstrom": [10.5, 10.5, 30.0], "elements": "Si Si O O O O Si Si O Si Si Si O O Si O O O O O Si Si Si O Si Si O O Si Si O Si O O O O O Si Si O O O O O O O O O O O Si O Si O O O Si O O O Si O O O O O O O O Si Si O O O O O Hf Hf Hf O O O Hf O O O O O Hf O Hf O Hf O O O O Hf O O Hf O Hf Hf Hf O O Hf Hf O Hf O O O O O Hf O O O O O Hf Hf Hf O Hf O Hf O O O O O O Hf O O O O O Hf O Hf O Ta O O O O O Ce O O O O O Ce O O Ta Ta O O O O Ta O O Ta Ta", "tags": "111011101000100000101010100111110001000011100110010010100101111001100101112111111212122221212121122212221112112222121112212121122211112222221121111111111111111111111111111", "positions_angstrom": [[2.467, 9.534, 15.636], [9.859, 0.93, 9.19], [2.121, 5.754, 9.816], [2.651, 1.291, 7.441], [5.527, 0.843, 11.022], [10.318, 5.187, 13.46], [4.508, 7.94, 14.013], [8.625, 1.405, 6.332], [8.325, 5.899, 11.802], [2.862, 2.906, 7.372], [1.826, 6.92, 8.725], [10.411, 3.842, 6.282], [5.945, 5.924, 10.928], [6.499, 3.457, 7.605], [7.624, 4.631, 7.649], [4.256, 3.054, 6.45], [7.015, 5.874, 6.826], [8.949, 10.359, 5.909], [0.006, 7.287, 11.858], [7.37, 8.236, 5.784], [2.148, 9.862, 9.592], [3.783, 0.12, 7.479], [2.824, 4.346, 10.237], [3.461, 9.398, 6.448], [9.949, 5.784, 12.024], [7.291, 8.768, 8.99], [8.755, 1.414, 7.975], [9.144, 0.061, 10.377], [10.38, 0.477, 14.87], [0.263, 3.246, 10.95], [1.094, 9.931, 14.752], [5.038, 5.452, 12.211], [2.096, 7.242, 5.579], [6.136, 8.044, 8.1], [7.091, 1.838, 5.846], [7.225, 9.684, 11.871], [9.135, 4.276, 7.195], [0.604, 6.722, 6.066], [6.324, 7.329, 6.636], [3.176, 3.6, 8.83], [9.484, 7.257, 16.111], [3.179, 8.249, 14.911], [10.237, 2.423, 9.696], [7.843, 4.937, 9.213], [9.776, 2.42, 5.7], [10.325, 4.786, 10.816], [1.634, 8.328, 9.514], [1.421, 3.504, 6.865], [3.222, 7.095, 7.902], [1.863, 3.277, 11.0], [3.409, 7.758, 6.423], [8.639, 8.682, 8.031], [7.458, 6.019, 10.424], [4.869, 7.239, 5.915], [7.707, 7.658, 10.134], [10.0, 7.893, 5.801], [8.78, 8.806, 6.382], [2.495, 10.367, 11.113], [7.026, 10.352, 9.238], [5.899, 4.702, 13.362], [8.828, 1.892, 12.823], [7.434, 5.907, 16.574], [4.308, 6.732, 12.938], [5.224, 0.85, 7.254], [3.758, 9.966, 8.94], [10.186, 2.644, 12.343], [3.942, 4.581, 11.373], [0.204, 5.249, 5.445], [0.657, 6.54, 7.683], [7.183, 0.423, 10.813], [5.748, 2.313, 6.733], [0.843, 0.182, 8.983], [0.853, 5.497, 16.272], [6.032, 2.481, 20.887], [7.808, 2.49, 24.549], [3.794, 1.607, 13.238], [2.144, 6.115, 19.296], [4.527, 4.188, 20.444], [4.77, 7.742, 20.439], [0.886, 5.997, 20.933], [3.376, 0.55, 18.82], [2.558, 5.995, 24.543], [9.956, 7.665, 20.384], [10.249, 2.493, 24.492], [0.916, 7.848, 19.013], [7.81, 5.989, 24.544], [2.551, 9.494, 24.547], [10.203, 7.746, 22.535], [8.954, 7.742, 24.122], [7.787, 1.752, 11.596], [6.367, 9.49, 23.022], [0.823, 2.54, 20.729], [8.955, 0.739, 24.124], [7.519, 2.537, 17.058], [7.48, 4.237, 22.732], [6.063, 6.006, 20.93], [0.85, 9.485, 20.886], [3.701, 0.741, 24.122], [4.954, 0.74, 22.537], [7.483, 0.738, 22.736], [7.279, 9.578, 18.961], [4.954, 7.739, 22.535], [3.702, 7.743, 24.119], [3.704, 4.242, 24.124], [10.023, 0.778, 20.349], [9.325, 4.029, 16.103], [2.684, 2.476, 16.937], [1.118, 5.995, 23.016], [7.281, 5.937, 19.318], [0.164, 2.689, 18.103], [6.368, 5.989, 23.021], [7.482, 7.741, 22.734], [4.954, 4.24, 22.539], [10.205, 0.741, 22.536], [6.092, 9.505, 20.83], [10.25, 5.994, 24.489], [2.16, 2.269, 18.875], [0.323, 5.237, 18.712], [2.921, 4.267, 19.012], [2.232, 7.746, 22.728], [2.233, 0.744, 22.73], [6.152, 0.768, 18.948], [6.367, 2.487, 23.022], [7.244, 2.575, 19.196], [1.115, 9.495, 23.017], [8.712, 0.957, 18.622], [4.707, 0.698, 20.419], [10.246, 9.495, 24.491], [1.118, 2.494, 23.019], [2.556, 2.494, 24.548], [8.862, 7.09, 18.612], [5.956, 4.264, 18.994], [8.516, 4.347, 18.755], [8.846, 9.43, 20.233], [4.992, 9.49, 24.49], [8.955, 4.239, 24.119], [4.998, 2.49, 24.496], [5.0, 5.994, 24.495], [7.803, 9.49, 24.555], [2.232, 4.243, 22.732], [3.542, 2.391, 20.508], [9.95, 4.247, 20.36], [10.204, 4.24, 22.534], [0.62, 4.138, 14.896], [0.238, 2.05, 15.243], [4.112, 0.287, 12.073], [4.629, 9.301, 13.059], [3.523, 9.442, 20.652], [7.384, 9.098, 16.981], [8.762, 2.531, 20.585], [3.433, 0.316, 15.455], [6.906, 3.997, 15.165], [5.162, 2.895, 15.594], [9.521, 0.462, 13.439], [3.394, 7.721, 18.88], [9.424, 0.267, 16.153], [6.257, 7.737, 19.008], [9.07, 8.814, 12.201], [3.588, 6.015, 20.741], [2.113, 9.307, 17.172], [3.478, 2.234, 15.282], [2.183, 9.423, 19.146], [8.292, 8.279, 14.073], [5.801, 7.673, 14.95], [2.453, 3.584, 14.444], [8.129, 2.626, 14.055], [9.356, 2.04, 16.966], [8.761, 5.929, 20.801], [0.938, 0.476, 18.955], [7.616, 7.74, 15.763], [9.651, 5.716, 17.191]]}, "structure_after_r2SCAN": {"cell_angstrom": [10.5, 10.5, 30.0], "elements": "Si Si O O O O Si Si O Si Si Si O O Si O O O O O Si Si Si O Si Si O O Si Si O Si O O O O O Si Si O O O O O O O O O O O Si O Si O O O Si O O O Si O O O O O O O O Si Si O O O O O Hf Hf Hf O O O Hf O O O O O Hf O Hf O Hf O O O O Hf O O Hf O Hf Hf Hf O O Hf Hf O Hf O O O O O Hf O O O O O Hf Hf Hf O Hf O Hf O O O O O O Hf O O O O O Hf O Hf O Ta O O O O O Ce O O O O O Ce O O Ta Ta O O O O Ta O O Ta Ta", "tags": "111011101000100000101010100111110001000011100110010010100101111001100101112111111212122221212121122212221112112222121112212121122211112222221121111111111111111111111111111", "positions_angstrom": [[2.162, 9.495, 15.376], [9.886, 0.851, 9.127], [2.09, 5.754, 9.811], [2.651, 1.291, 7.441], [5.258, 1.002, 10.85], [10.246, 5.236, 13.34], [4.224, 7.941, 13.774], [8.625, 1.405, 6.332], [8.216, 5.82, 11.764], [2.862, 2.906, 7.372], [1.826, 6.92, 8.725], [10.411, 3.842, 6.282], [5.844, 5.997, 10.804], [6.499, 3.457, 7.605], [7.624, 4.631, 7.649], [4.256, 3.054, 6.45], [7.015, 5.874, 6.826], [8.949, 10.359, 5.909], [-0.143, 7.303, 11.677], [7.37, 8.236, 5.784], [2.074, 9.871, 9.476], [3.783, 0.12, 7.479], [2.751, 4.327, 10.214], [3.461, 9.398, 6.448], [9.851, 5.796, 11.905], [7.291, 8.768, 8.99], [8.755, 1.414, 7.975], [9.383, -0.151, 10.3], [10.114, 0.432, 14.63], [0.174, 3.256, 10.889], [0.846, 9.924, 14.422], [4.911, 5.501, 12.058], [2.096, 7.242, 5.579], [6.136, 8.044, 8.1], [7.091, 1.838, 5.846], [6.995, 9.764, 11.774], [9.135, 4.276, 7.195], [0.604, 6.722, 6.066], [6.324, 7.329, 6.636], [3.176, 3.6, 8.83], [9.172, 7.178, 15.844], [2.888, 8.211, 14.662], [10.278, 2.326, 9.667], [7.843, 4.937, 9.213], [9.776, 2.42, 5.7], [10.243, 4.792, 10.694], [1.622, 8.326, 9.496], [1.421, 3.504, 6.865], [3.222, 7.095, 7.902], [1.774, 3.292, 10.994], [3.409, 7.758, 6.423], [8.639, 8.682, 8.031], [7.386, 6.014, 10.389], [4.869, 7.239, 5.915], [7.687, 7.653, 10.123], [10.0, 7.893, 5.801], [8.78, 8.806, 6.382], [2.253, 10.478, 10.983], [7.026, 10.352, 9.238], [5.763, 4.793, 13.224], [8.617, 1.894, 12.603], [7.085, 5.865, 16.23], [4.056, 6.737, 12.696], [5.224, 0.85, 7.254], [3.758, 9.966, 8.94], [9.975, 2.718, 12.255], [3.926, 4.491, 11.282], [0.204, 5.249, 5.445], [0.657, 6.54, 7.683], [6.812, 0.475, 10.75], [5.748, 2.313, 6.733], [0.838, 0.135, 8.706], [0.53, 5.409, 16.169], [5.505, 2.397, 20.528], [7.249, 2.395, 24.209], [3.563, 1.617, 13.113], [1.638, 6.016, 18.951], [4.015, 4.11, 20.106], [4.246, 7.651, 20.091], [0.367, 5.935, 20.604], [2.859, 0.477, 18.518], [1.999, 5.9, 24.202], [9.455, 7.554, 20.054], [9.69, 2.398, 24.152], [0.402, 7.746, 18.658], [7.251, 5.894, 24.204], [1.992, 9.399, 24.206], [9.644, 7.651, 22.195], [8.395, 7.647, 23.781], [7.729, 1.727, 11.252], [5.808, 9.395, 22.681], [0.292, 2.44, 20.415], [8.396, 0.644, 23.784], [7.103, 2.426, 16.7], [6.922, 4.142, 22.392], [5.516, 5.899, 20.573], [0.322, 9.378, 20.534], [3.142, 0.646, 23.782], [4.394, 0.645, 22.197], [6.924, 0.643, 22.395], [6.77, 9.496, 18.65], [4.395, 7.644, 22.195], [3.142, 7.648, 23.778], [3.145, 4.147, 23.783], [9.499, 0.665, 20.021], [8.951, 3.963, 15.815], [2.173, 2.416, 16.674], [0.559, 5.9, 22.675], [6.763, 5.847, 18.988], [-0.334, 2.633, 17.849], [5.809, 5.894, 22.68], [6.923, 7.646, 22.393], [4.394, 4.145, 22.198], [9.646, 0.646, 22.196], [5.552, 9.422, 20.484], [9.691, 5.899, 24.149], [1.652, 2.179, 18.629], [-0.206, 5.13, 18.476], [2.42, 4.171, 18.692], [1.672, 7.65, 22.387], [1.674, 0.649, 22.39], [5.645, 0.688, 18.596], [5.808, 2.392, 22.682], [6.726, 2.484, 18.846], [0.556, 9.4, 22.676], [8.222, 0.852, 18.281], [4.194, 0.616, 20.082], [9.687, 9.4, 24.151], [0.559, 2.398, 22.678], [1.997, 2.399, 24.207], [8.367, 6.99, 18.293], [5.444, 4.172, 18.631], [7.993, 4.261, 18.414], [8.327, 9.331, 19.908], [4.433, 9.395, 24.149], [8.396, 4.144, 23.779], [4.439, 2.395, 24.155], [4.441, 5.899, 24.155], [7.244, 9.395, 24.214], [1.673, 4.148, 22.392], [3.019, 2.31, 20.222], [9.399, 4.139, 20.058], [9.645, 4.144, 22.193], [0.367, 4.085, 14.767], [-0.088, 1.992, 15.042], [3.869, 0.338, 11.923], [4.353, 9.31, 12.836], [2.986, 9.346, 20.321], [7.03, 9.074, 16.685], [8.221, 2.419, 20.238], [3.158, 0.266, 15.276], [6.609, 3.932, 15.002], [4.755, 2.979, 15.496], [9.297, 0.471, 13.187], [2.887, 7.631, 18.539], [9.127, 0.14, 15.866], [5.758, 7.653, 18.667], [8.958, 8.879, 11.983], [3.056, 5.933, 20.398], [1.657, 9.239, 16.857], [3.142, 2.206, 15.118], [1.663, 9.325, 18.833], [8.073, 8.351, 13.845], [5.527, 7.676, 14.676], [2.163, 3.534, 14.205], [7.77, 2.528, 13.788], [8.949, 1.909, 16.685], [8.219, 5.832, 20.472], [0.415, 0.386, 18.624], [7.338, 7.748, 15.464], [9.215, 5.64, 16.939]]}, "run_times": ["melt and quench of 2 cells with the learned potential PET-MAD, 64 runs (171 atoms): 2,213 to 5,624 s each on 4 vCPUs (AMD EPYC, Intel Xeon).", "r²SCAN relaxation, 128 runs (171 atoms): 453 to 12,162 s each on 16 vCPUs (AMD EPYC, Intel Xeon).", "HSE06 single point, 4 runs (171 atoms): 829 to 1,451 s each on 16 vCPUs (Intel Xeon)."]}